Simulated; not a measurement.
{"title": "an adsorbed PtO taking O from the terrace, and leaving as PtO₂, on Pt(111) with 9 O on the cell's terrace", "sort": "a metal adatom's uptake of a ligand, and its desorption", "process": "chemical etching, by neutral molecules or atoms in a vacuum, with no ions, light or solvent", "equation": "*PtO + *O → PtO₂(g)", "notation": "A star marks an atom or group that is bound to the metal, and (g) one molecule in the gas. The adatom is written with every ligand that touches it, whether or not that also touches the terrace.", "surface": "Pt(111), with one Pt adatom as *PtO, and 9 further O on the terrace in each cell (8.4 per nm²). A learned potential relaxed 240 arrangements, and DFT 3 of the lowest that have just those ligands on the adatom, a further O near it and a whole terrace. The lowest that kept those ligands and the terrace in DFT began the search for paths. But the energies count from a form that r²SCAN+rVV10 puts about 0.22 eV lower. It came from a later check, which compared the minima that DFT had already met with any new ones that a learned potential proposed and DFT relaxed, with the further O at any distance. Another may be lower still.", "series": [{"series": "A metal's adatom takes a ligand from the terrace and desorbs (the element that it takes: O; the atoms of that element that it already has: 1; its other ligands, which are O atoms: 0; the atoms of that element on the cell's terrace: 9)", "what_changes": "the metal and its face", "here": "Pt on Pt(111)"}, {"series": "A metal's adatom takes a ligand from the terrace and desorbs (the metal and its face: Pt on Pt(111); the element that it takes: O; the atoms of that element that it already has: 1; its other ligands, which are O atoms: 0)", "what_changes": "the atoms of that element on the cell's terrace", "here": 9}], "method": {"slab": "The slab was cut from the bulk crystal, with 4 atomic layers. The lowest 2 are held at the bulk's places. For this record DFT relaxed all but the 32 held atoms of the slab's 75 (Pt₆₅O₁₀), in a periodic cell of 11.10 by 11.10 Å at 120° (1.07 nm²) that is 22.5 Å high.", "dft": "Plane-wave PAW DFT, with a cutoff of 570 eV (around which the plane waves fade out), a 3×3 mesh of k-points centred on Γ, Gaussian smearing of 0.2 eV and a dipole correction. Each gas is one molecule in a box, at the same cutoff. Structures were converged on r²SCAN+rVV10's own forces, to 0.03 eV/Å unless a doubt says otherwise, by our optimiser, in which a learned potential only chooses the next point. Each energy is then a single point with a search for lower electronic states, magnetic ones included. The values in rev-vdW-DF2 and RPBE are such single points on r²SCAN+rVV10's structures, and not those methods' own minima or saddles. RPBE has no dispersion term, so can put a state that dispersion binds, as it does a large adsorbed molecule, far too high.", "search": "Paths were searched with the potential PET-MAD (PET-MAD-S 1.6, learned from r²SCAN without spin), with D3(BJ) added. From 8 choices of reacting atoms it relaxed 387 poses with the bonds half made, tried to climb from 20 of them to saddles, and drove the bonds from 40 other starts, and found 42 paths, repeats included. The choices were of these sorts: with O pulled along the terrace; with O pulled off the terrace. 4 of the lowest paths were then tried in DFT. The record gives the lowest, preferring those without side reactions. Each saddle has a negative curvature in DFT, and was followed down on both sides. A lower path, or another reaction altogether, may exist. Beside those counts, a second search from 55 new starts, with another learned potential, offered DFT two further paths.", "zero_point_terms": "They are harmonic, from the vibrations of 9 atoms at and around the reacting bonds, with all the others held.", "warnings": "The optimiser's points go through the program's interface for dynamics, which can warn of a trajectory's energy whenever the search jumps to an unrelated structure. A real change of electronic state at a given structure shows against its single point, and is then listed as a doubt."}, "known_errors": ["This sort of step hasn't been checked against measurements. In a related check of 14 measured bonds of H, O, Cl and I atoms to metals, r²SCAN+rVV10 overbound by a mean 12% (28% in the four with a halogen), where RPBE erred by 5%.", "In 25 such steps whose site and path were searched again, from other seeds and harder, the barrier moved by a mean 0.09 eV (16%). It fell by 0.1 to 0.2 eV in four, and rose by 0.1 to 0.5 eV in six. ", "Energies are electronic ones, extrapolated to no smearing, with no zero-point, thermal or entropy terms and no spin–orbit coupling. They hold for this slab and coverage, and the slab's size wasn't varied for this case.", "The adatom stands for one that a step edge, an ion or earlier etching has supplied, and the cost of making it isn't included. Real metals often etch through a thicker reacted layer, or as dimers and trimers, which weren't calculated."], "reacting_bonds": {"mechanism_searched": "The adatom binds one more O, which may also stay bound to the terrace. The path ends at the adsorbed PtO₂, if that has a minimum, and the desorption is then given only as an energy.", "bonds_to_form": ["Pt65–O69"], "bonds_free_to_break_or_stay": ["Pt57–O69", "Pt58–O69", "Pt62–O69"]}, "outcome": "One saddle was found on the path. The step's largest rise is from the path's end to the products apart. The terrace also rebuilds, with Pt57 moving by over 1.1 Å, and the path's values include that. The barrier counts from before a move of 1.9 Å to the path's start, whose own saddle wasn't located. At the path's end the new ligand is on 1 terrace atom.", "values": [{"quantity": "barrier, on a path with further reactions", "definition": "The energy of the saddle less that of the surface before the step. The path itself starts 0.23 eV above the latter, and no barrier between those two was calculated.", "eV": {"r²SCAN+rVV10": 0.74, "rev-vdW-DF2": 0.78, "RPBE": 0.97}, "agreement": "The slab's 2 methods with dispersion span 0.04 eV, or 5% of r²SCAN+rVV10's value.", "zero_point_term_to_add_eV": {"r²SCAN+rVV10": -0.02}}, {"quantity": "reverse barrier, on a path with further reactions", "definition": "The energy of the saddle less that of the path's end.", "eV": {"r²SCAN+rVV10": 1.48, "rev-vdW-DF2": 1.66, "RPBE": 1.93}, "agreement": "The slab's 2 methods with dispersion span 0.18 eV, or 12% of r²SCAN+rVV10's value.", "zero_point_term_to_add_eV": {"r²SCAN+rVV10": -0.01}}, {"quantity": "largest rise", "definition": "Each method's own largest rise from one state to a later one, between the reactants and the products, among the states that it calculated. In r²SCAN+rVV10 it's from the path's end to the products apart.", "eV": {"r²SCAN+rVV10": 1.75, "rev-vdW-DF2": 1.35, "RPBE": 0.97}, "agreement": "The slab's 2 methods with dispersion span 0.40 eV, or 23% of r²SCAN+rVV10's value.", "zero_point_term_to_add_eV": {"r²SCAN+rVV10": -0.03}}, {"quantity": "reaction energy", "definition": "The energy of the products apart less that of the surface before the step. It's negative where the step releases energy. The surface after is the lowest of 4 relaxed forms.", "eV": {"r²SCAN+rVV10": 1.01, "rev-vdW-DF2": 0.47, "RPBE": -0.74}, "agreement": "The slab's 2 methods with dispersion agree on the sign, and span 0.54 eV, or 53% of r²SCAN+rVV10's value. RPBE, without dispersion, has the opposite sign to r²SCAN+rVV10.", "zero_point_term_to_add_eV": {"r²SCAN+rVV10": -0.04}}, {"quantity": "reaction energy before anything leaves", "definition": "The energy of the path's end less that of the surface before the step. The path's end may not be the adsorbed product's lowest form.", "eV": {"r²SCAN+rVV10": -0.74, "rev-vdW-DF2": -0.88, "RPBE": -0.96}, "agreement": "The slab's 2 methods with dispersion agree on the sign, and span 0.14 eV, or 19% of r²SCAN+rVV10's value. RPBE, without dispersion, has the same sign as r²SCAN+rVV10.", "zero_point_term_to_add_eV": {"r²SCAN+rVV10": 0.0}}, {"quantity": "desorption energy of what leaves", "definition": "The energy of the products apart less that of the path's end. It includes the surface's relaxation afterwards, and no barrier to it was searched for. The path's end may not be the adsorbed product's lowest form.", "eV": {"r²SCAN+rVV10": 1.75, "rev-vdW-DF2": 1.35, "RPBE": 0.22}, "agreement": "The slab's 2 methods with dispersion agree on the sign, and span 0.40 eV, or 23% of r²SCAN+rVV10's value. RPBE, without dispersion, has the same sign as r²SCAN+rVV10.", "zero_point_term_to_add_eV": {"r²SCAN+rVV10": -0.03}}, {"quantity": "reaction energy to the lowest adsorbed product found", "definition": "The energy of the lowest adsorbed product found, less that of the surface before the step. It came from a later check, which compared the minima that DFT had already met with any new ones that a learned potential proposed and DFT relaxed. No path to it is given. In it the adatom is on 4 terrace atoms, and has O at 1.89 Å (on 1 terrace atom) and O at 1.89 Å (on 1 terrace atom).", "eV": {"r²SCAN+rVV10": -0.83, "rev-vdW-DF2": -0.82}}, {"quantity": "desorption energy from the lowest adsorbed product found", "definition": "The energy of the products apart less that of this adsorbed product. No barrier to it was searched for.", "eV": {"r²SCAN+rVV10": 1.85, "rev-vdW-DF2": 1.28}}], "notes": ["In the surface after the step the other adsorbed O atoms are in the lowest arrangement that was relaxed for this record, so the energies to the gas include their rearranging."], "states": {"about": "All of these are r²SCAN+rVV10's, unless a key names another method. An atom's number is its place in the cell, and a bonded neighbour is any atom within about 1.3 times the sum of the covalent radii, which at a saddle can be a mere contact. Energies count from the surface before the step, with any arriving gas far away. An imaginary wavenumber is from DFT's curvature along a direction that the optimiser's model gave, so its size is a lower limit. Where a molecule has no bound empty level, its LUMO is a state of its box. A d band's centre is taken from 10 eV below the Fermi level to 5 eV above. The dipole is the whole cell's, and is positive where its positive end is on top.", "in_order": [{"state": "the surface before the step", "is": "a minimum", "energy_eV": 0.0, "lengths_Å": {"Pt65–O69": 5.13, "Pt57–O69": 2.01, "Pt58–O69": 1.99, "Pt62–O69": 2.05}, "bonded_neighbours_Å": {"Pt57": "O69 2.01, O70 2.03, 9 Pt at 2.66 to 2.93", "Pt58": "O69 1.99, O74 2.03, 9 Pt at 2.62 to 2.94", "Pt62": "O73 2.02, O69 2.05, 9 Pt at 2.60 to 3.10", "Pt65": "O66 1.73, Pt52 2.52, Pt51 2.55, Pt56 2.56", "O69": "Pt58 1.99, Pt57 2.01, Pt62 2.05"}, "bader_charges_e": {"Pt57": 0.48, "Pt58": 0.51, "Pt62": 0.49, "Pt65": 0.6, "O69": -0.71}, "work_function_eV": 6.61, "d_band_centres_from_the_fermi_level_eV": {"Pt57": -3.16, "Pt58": -3.26, "Pt62": -3.24, "Pt65": -3.03}, "dipole_e_Å": -0.47}, {"state": "the path's start", "is": "a minimum", "energy_eV": 0.23, "lengths_Å": {"Pt65–O69": 3.88, "Pt57–O69": 1.96, "Pt58–O69": 2.02, "Pt62–O69": 2.03}, "other_bonds_since_the_reactants": "Pt34–Pt51, Pt52–O66, Pt53–Pt65, Pt57–Pt65, Pt59–O74 and Pt63–O74 formed, and Pt41–Pt57, Pt44–Pt57, Pt45–Pt57, Pt51–Pt65, Pt53–O74 and Pt54–O74 parted"}, {"state": "the saddle", "is": "a saddle", "energy_eV": 0.74, "lengths_Å": {"Pt65–O69": 3.01, "Pt57–O69": 1.94, "Pt58–O69": 1.97, "Pt62–O69": 2.77}, "angles_deg": {"Pt57–O69–Pt65": 62, "Pt58–O69–Pt65": 103, "Pt62–O69–Pt65": 139}, "imaginary_wavenumber_per_cm": 99, "bonded_neighbours_Å": {"Pt57": "O69 1.94, O70 1.98, 9 Pt at 2.66 to 3.09", "Pt58": "O69 1.97, O74 2.01, 9 Pt at 2.66 to 2.97", "Pt62": "O73 2.01, 9 Pt at 2.62 to 2.98", "Pt65": "O66 1.88, Pt53 2.53, Pt56 2.59, Pt57 2.72, Pt52 3.00", "O69": "Pt57 1.94, Pt58 1.97"}, "bader_charges_e": {"Pt57": 0.55, "Pt58": 0.55, "Pt62": 0.29, "Pt65": 0.48, "O69": -0.69}, "work_function_eV": 6.11, "dipole_e_Å": -0.17, "other_bonds_since_the_reactants": "Pt52–O66, Pt53–Pt65, Pt59–O74 and Pt63–O74 formed, and Pt51–Pt65, Pt53–O74 and Pt54–O74 parted"}, {"state": "the path's end", "is": "a minimum", "energy_eV": -0.74, "lengths_Å": {"Pt65–O69": 1.85, "Pt57–O69": 1.91, "Pt58–O69": 3.69, "Pt62–O69": 4.4}, "bonded_neighbours_Å": {"Pt57": "O69 1.91, O70 1.96, Pt58 2.55, Pt62 2.61, Pt53 2.98", "Pt58": "O74 2.03, 9 Pt at 2.55 to 2.87", "Pt62": "O73 2.01, 9 Pt at 2.61 to 2.96", "Pt65": "O69 1.85, O66 1.86, Pt53 2.65, Pt56 2.72, Pt52 3.06", "O69": "Pt65 1.85, Pt57 1.91"}, "bader_charges_e": {"Pt57": 0.69, "Pt58": 0.24, "Pt62": 0.22, "Pt65": 0.79, "O69": -0.72}, "work_function_eV": 6.16, "dipole_e_Å": -0.2, "other_bonds_since_the_reactants": "Pt52–O66, Pt53–Pt65, Pt59–O74 and Pt63–O74 formed, and Pt41–Pt57, Pt44–Pt57, Pt45–Pt57, Pt51–Pt65, Pt52–Pt65, Pt53–O74, Pt54–O74 and Pt56–Pt57 parted"}, {"state": "the surface after the step", "is": "a minimum", "bonded_neighbours_Å": {"Pt57": "O73 2.00, 9 Pt at 2.62 to 2.93", "Pt58": "O68 2.00, 9 Pt at 2.62 to 2.91", "Pt62": "O71 2.01, O70 2.03, 9 Pt at 2.66 to 2.96"}, "bader_charges_e": {"Pt57": 0.24, "Pt58": 0.24, "Pt62": 0.5}, "work_function_eV": 6.12, "dipole_e_Å": -0.18}, {"state": "the leaving gas", "is": "a molecule of PtO₂", "lengths_Å": {"Pt65–O69": 1.69}, "bonded_neighbours_Å": {"Pt65": "O66 1.69, O69 1.69", "O69": "Pt65 1.69"}, "bader_charges_e": {"Pt65": 1.16, "O69": -0.58}, "homo_lumo_gap_eV": {"r²SCAN+rVV10": 2.08}}]}, "structures": {"about": "Positions in Å of the reacting groups and the atoms that hold them, with the vacuum along +z. The minima and saddles are r²SCAN+rVV10's. The slab is periodic in its plane, so two bonded atoms may be printed a cell apart.", "the path's start": "Pt52 1.35 3.99 12.91; Pt53 2.76 6.48 12.69; Pt56 4.11 4.05 12.75; Pt57 5.18 6.25 13.61; Pt58 4.14 8.75 12.83; Pt62 6.98 8.76 12.76; Pt65 3.15 5.19 14.87; O66 1.56 4.19 14.86; O69 5.59 8.11 14.09", "the saddle": "Pt52 1.37 4.00 12.93; Pt53 2.73 6.46 12.63; Pt56 4.05 3.95 12.75; Pt57 5.30 6.29 13.26; Pt58 4.14 8.69 12.93; Pt62 6.90 8.75 12.70; Pt65 3.29 5.32 14.81; O66 1.69 4.32 14.86; O69 4.99 7.78 14.45", "the path's end": "Pt52 1.37 3.94 12.86; Pt53 2.86 6.43 12.73; Pt56 4.06 4.07 12.80; Pt57 5.50 6.89 14.03; Pt58 4.18 8.68 12.79; Pt62 6.89 8.69 12.76; Pt65 3.07 5.20 15.07; O66 1.54 4.18 14.79; O69 4.52 6.24 15.54"}, "run_times": ["search for an adatom's site with the learned potential PET-MAD and D3(BJ), 2 runs (75 atoms): 484 to 762 s each on 16 vCPUs (AMD EPYC).", "r²SCAN+rVV10 relaxation, with the learned potential PET-MAD choosing the steps, 17 runs (72 to 75 atoms): 148 to 898 s each on 16 vCPUs (AMD EPYC, AMD EPYC 9755, Intel Xeon, Intel Xeon 6975P-C).", "r²SCAN+rVV10 single point, with a search for lower electronic states, 20 runs (72 to 75 atoms): 624 to 2,271 s each on 16 vCPUs (AMD EPYC, AMD EPYC 9755, Intel Xeon, Intel Xeon 6975P-C).", "r²SCAN+rVV10 relaxations of a molecule in the DFT code, from several shapes and spins (3 atoms): 3,274 s on 8 vCPUs (AMD EPYC).", "starts for a second search with the learned potential PET-MAD and D3(BJ), 2 runs (75 atoms): 198 to 353 s each on 8 vCPUs (AMD EPYC, Intel Xeon).", "searches for saddles and their ends with a learned potential, and not DFT, 2 runs (75 atoms): 33 to 55 s each on one shared H100.", "single points on a second search's paths with the learned potential PET-MAD and D3(BJ), 2 runs (75 atoms): 37 to 42 s each on 4 vCPUs (AMD EPYC, Intel Xeon).", "search for the step's paths with the learned potential PET-MAD and D3(BJ), 2 runs (75 atoms): 1,060 to 1,208 s each on 16 vCPUs (AMD EPYC, Intel Xeon).", "r²SCAN+rVV10 search for saddles and their ends in the DFT code, with the learned potential PET-MAD choosing the steps (75 atoms): 2,596 s on 16 vCPUs (AMD EPYC).", "relaxations with the learned potential PET-MAD and D3(BJ) (72 atoms): 882 s on 8 vCPUs (AMD EPYC).", "r²SCAN+rVV10 relaxation of a molecule in the DFT code, with the learned potential PET-MAD choosing the steps, 2 runs (3 atoms): 23 to 24 s each on 8 vCPUs (AMD EPYC).", "r²SCAN+rVV10 single point of a molecule in the DFT code, with a search for lower electronic states, 2 runs (3 atoms): 38 to 64 s each on 8 vCPUs (AMD EPYC).", "rev-vdW-DF2 single point of a molecule in the DFT code, with a search for lower electronic states (3 atoms): 17 s on 8 vCPUs (AMD EPYC).", "RPBE single point of a molecule in the DFT code, with a search for lower electronic states (3 atoms): 9 s on 8 vCPUs (AMD EPYC).", "rev-vdW-DF2 single point, with a search for lower electronic states, 2 runs (75 atoms): 789 to 1,359 s each on 16 vCPUs (AMD EPYC 9755).", "RPBE single point, with a search for lower electronic states, 2 runs (75 atoms): 605 to 1,318 s each on 16 vCPUs (AMD EPYC 9755).", "rev-vdW-DF2 single points on 3 structures in the DFT code, with a search for lower electronic states (75 atoms): 2,243 s on 16 vCPUs (AMD EPYC 9755).", "RPBE single points on 3 structures in the DFT code, with a search for lower electronic states (75 atoms): 2,481 s on 16 vCPUs (AMD EPYC 9755).", "r²SCAN+rVV10 force constants by finite differences in the DFT code, 4 runs (72 to 75 atoms): 1,815 to 4,577 s each on 16 vCPUs (AMD EPYC, AMD EPYC 9755, Intel Xeon).", "r²SCAN+rVV10 force constants by finite differences in the DFT code (3 atoms): 179 s on 8 vCPUs (Intel Xeon)."]}